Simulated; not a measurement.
{"formula": "Sr2NiPt2", "space_group": "Immm", "property": "orbital make-up of the electronic states", "method": {"name": "r²SCAN, with Löwdin's projections of the states", "program": "our DFT code", "known_error": "In our tests on 61 crystals, our DFT code and VASP agreed within 0.05 eV on a centre and 1 point on a share nine times in ten, but another choice of orbitals often changes a share by 10 to 60% of itself, and typically moves a centre by 0.1 eV, or by 0.3 for an early metal's d and 0.7 for a metal's p."}, "notes": ["Our DFT code projects the states on free atoms' orbitals, made orthogonal by Löwdin's method, and our own script averages over energy, so counts and shares are approximate.", "A shell's centre is the mean energy of the middle 80% of its filled states, over all its element's atoms, and its marks are the means around their 10% and 90% points. Its count includes its share of the bonds, so a formally empty shell has one too.", "Energies are from the Fermi level, and states are counted down to −12 eV. A shell may have gaps between its marks, so its centre is a mean and needn't be a level. Weight in a distant band can pull a mark far out, and the centre too.", "Densities of states are of both spins, and are converged to about 5%, except beside narrow peaks and in dips. Those at the Fermi level are averaged over about 0.1 eV, so beside a steep edge they take in its tail.", "The rest of the states lies in shells that aren't named, such as most elements' outer s, or in no orbital, as between the atoms. Most metals' empty p shells aren't projected on, so their neighbours' counts and shares take in part of that weight.", "The empty d shell of Sr is projected on for the shares, and not for the counts.", "The d shell of Sr is wide enough to take in part of the neighbours' states, so its weight at the Fermi level can be too high.", "These states are calculated without spin–orbit coupling, which would split Pt 5d."], "structure": {"cell": {"a": 4.349, "b": 5.505, "c": 9.273}, "sites": [["Sr", "4i", 0, 0, 0.3059], ["Ni", "2b", 0, 0.5, 0.5], ["Pt", "4g", 0, 0.2458, 0]], "relaxed_in": "r²SCAN", "starting_structure": "a calculated one from the Alexandria database"}, "values": {"filled_shells": {"Ni 3d": {"electrons_per_atom": 9.0, "centre_eV": -1.21, "lower_mark_eV": -3.1, "upper_mark_eV": -0.6}, "Pt 5d": {"electrons_per_atom": 9.3, "centre_eV": -3.14, "lower_mark_eV": -4.4, "upper_mark_eV": -1.4}}, "states_at_the_fermi_level_per_eV_per_atom": 0.45, "mean_states_per_eV_per_atom_in_ranges_from_the_fermi_level": {"−1.5 to 0 eV": 1.37, "−0.3 to 0 eV": 0.49, "0 to 0.3 eV": 0.48, "0 to 1.5 eV": 0.51}, "shares_at_the_fermi_level_percent": {"Ni 3d": 38, "Pt 5d": 23, "Sr 4d": 19, "the rest": 21}, "states_at_the_fermi_level_per_eV_per_atom_of_its_element": {"Sr 4d": 0.21, "Ni 3d": 0.85, "Pt 5d": 0.25}}, "ground_state": {"method": "r²SCAN", "program": "our DFT code", "energy_above_hull_meV_per_atom": 59, "magnetic_order": "none"}, "notes_on_the_results": {"notes": ["Within 1.5 eV of the Fermi level the density of states, per eV and atom and averaged over about 0.1 eV, is highest (2.34) at −1.10 eV. It stays above half of that from −1.43 to −0.58 eV. Within 1.5 eV of the Fermi level it is lowest (0.42) at +0.55 eV."]}, "run_times": {"this_property": ["Our DFT code, r²SCAN single point with density of states, 2 runs (5 atoms, 9×9×9 k-mesh, 17×17×17 k-mesh for the density of states): 23 to 25 s each on 16 vCPUs (AMD EPYC).", "Of these, the runs added for the analysis of the shells (methods run: r²SCAN) used 6.7 vCPU-minutes.", "Of these, the runs added for the analysis of the Fermi level (methods run: r²SCAN) used 6.1 vCPU-minutes.", "A calculation may also rest on runs that weren't added for it."]}}